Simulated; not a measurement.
{"series": "MoO2I*, on the clean faces of conductors", "what_changes": "the face", "about": "These values are gathered from the members' own records, and the series may have further members that aren't given here. A pair of members is compared in the methods that have both. The methods disagree on it if two put it in opposite orders, each by more than any stated margin, and it's otherwise too close to tell if one is within that margin. Signs are counted likewise. A percentage is null where the mean size is within the margin. Agreement between methods doesn't show that they're right.", "quantities": [{"quantity": "the energy of MoO2I(g) → MoO2I*, in eV", "methods_and_checks": ["Plane-wave PAW DFT. rev-vdW-DF2 made the structures and vibrations, from starts that learned potentials proposed, and r²SCAN+rVV10, optB88-vdW and RPBE are single points on those structures. optB88-vdW is close kin to rev-vdW-DF2, so their agreement shows little, and RPBE has no dispersion, so it binds large fragments too weakly. A star marks what is adsorbed. Each fragment is alone in its cell on a clean face, where a film that grows is crowded and rough. Energies are electronic, with no zero-point energy unless they say so. Against 9 binding energies of H, O and small molecules on Ru, Rh and Ir, derived from measurements, the mean absolute error was 0.33 eV (29% of the mean size) in rev-vdW-DF2, 0.49 (43%) in r²SCAN+rVV10, 0.33 (29%) in optB88-vdW and 0.29 (25%) in RPBE. In rev-vdW-DF2, all of them were too strong. RPBE's error is mostly that of NH₃ and two alkanes, which it binds too weakly or not at all. In rev-vdW-DF2, 7 differences between them of over 0.2 eV (0.61 on average) were 25% off, and 100% had the right sign. So rev-vdW-DF2 missed our pass mark (0.2 eV and 25%, with differences under 50% off and 85% right in sign). Trends between faces are barely tested. No measured case had a halogen, a precursor or a large ligand, or was on Mo or a compound. In all 26 whole reactions that were checked against tabulated enthalpies (of metal halides, carbonyls and RuO₄), all four methods put the way from the gaseous precursor to the film too far uphill, by a mean 1.6 to 1.9 eV a molecule (47% to 57% of the mean size). Their spread doesn't show this error, and how it's shared among the steps is unknown."], "members": [{"member": "Mo(110)", "note": "It is 0.47 eV higher in rev-vdW-DF2 in the lowest pose found with no bond past the usual limit. In DFT 2 of its 7 starts didn't stay whole, and the lowest of those became MoOI* + O*, so this minimum may be a high and short-lived one, whose energy is no guide to how strongly the face binds it.", "rev-vdW-DF2": -6.31, "r²SCAN+rVV10": -6.76, "optB88-vdW": -6.22, "RPBE": -4.38}, {"member": "Mo(111)", "note": "It has a pose 0.33 eV lower in rev-vdW-DF2 that counts as broken, though its Mo–I distance is only 3.57 Å, so its energy depends on where a bond is taken to end. In DFT 2 of its 7 starts didn't stay whole, and the lowest of those became MoO2* + I*, so this minimum may be a high and short-lived one, whose energy is no guide to how strongly the face binds it.", "rev-vdW-DF2": -7.1, "r²SCAN+rVV10": -7.62, "optB88-vdW": -7.0, "RPBE": -5.42}, {"member": "Mo(321)", "note": "In DFT 2 of its 6 starts didn't stay whole, and the lowest of those became MoO2* + I*, so this minimum may be a high and short-lived one, whose energy is no guide to how strongly the face binds it.", "rev-vdW-DF2": -6.91, "r²SCAN+rVV10": -7.42, "optB88-vdW": -6.77, "RPBE": -4.94}, {"member": "Mo₃Si(110)", "rev-vdW-DF2": -4.73, "r²SCAN+rVV10": -4.92, "optB88-vdW": -4.65, "RPBE": -3.11}, {"member": "Mo₅Si₃(110)", "rev-vdW-DF2": -4.57, "r²SCAN+rVV10": -4.83, "optB88-vdW": -4.45, "RPBE": -2.81}, {"member": "hexagonal MoSi₂(10-11)", "rev-vdW-DF2": -4.93, "r²SCAN+rVV10": -5.27, "optB88-vdW": -4.94, "RPBE": -3.32}, {"member": "tetragonal MoSi₂(110)", "rev-vdW-DF2": -4.93, "r²SCAN+rVV10": -5.0, "optB88-vdW": -4.87, "RPBE": -3.32}, {"member": "tetragonal MoSi₂(112)", "note": "It moves distant atoms of the slab by up to 0.41 Å, so its energy may include a change of the face itself.", "rev-vdW-DF2": -5.05, "r²SCAN+rVV10": -5.44, "optB88-vdW": -5.0, "RPBE": -3.71}], "agreement": {"margin": 0.05, "all methods but RPBE": {"on_each_member's_sign": {"agree": 8, "disagree": 0}, "on_each_pair's_order": {"agree": 27, "disagree": 0, "too_close_to_tell": 1}}, "all methods": {"on_each_member's_sign": {"agree": 8, "disagree": 0}, "on_each_pair's_order": {"agree": 27, "disagree": 0, "too_close_to_tell": 1}}, "r²SCAN+rVV10 against rev-vdW-DF2": {"on_each_member's_sign": {"agree": 8, "disagree": 0}, "on_each_pair's_order": {"agree": 27, "disagree": 0, "too_close_to_tell": 1}, "mean_difference": -0.341, "mean_absolute_difference_as_percent_of_the_mean_size": 6.1, "mean_absolute_difference_in_changes_between_members_as_percent_of_their_mean_size": 16.3}, "optB88-vdW against rev-vdW-DF2": {"on_each_member's_sign": {"agree": 8, "disagree": 0}, "on_each_pair's_order": {"agree": 27, "disagree": 0, "too_close_to_tell": 1}, "mean_difference": 0.0787, "mean_absolute_difference_as_percent_of_the_mean_size": 1.5, "mean_absolute_difference_in_changes_between_members_as_percent_of_their_mean_size": 4.7}, "RPBE against rev-vdW-DF2": {"on_each_member's_sign": {"agree": 8, "disagree": 0}, "on_each_pair's_order": {"agree": 27, "disagree": 0, "too_close_to_tell": 1}, "mean_difference": 1.69, "mean_absolute_difference_as_percent_of_the_mean_size": 30.4, "mean_absolute_difference_in_changes_between_members_as_percent_of_their_mean_size": 19.8}}}]}